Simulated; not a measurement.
{"formula": "MgPd2Au8", "space_group": "Immm", "property": "Bader charges", "method": {"name": "r²SCAN, with Bader's analysis of the density", "program": "our DFT code", "known_error": "In our tests on over 100 crystals, our DFT code's and VASP's mean charges of an element differed by 0.01 e in the median, and by about 0.3 e at most, in perchlorates, where our DFT code's match a calculation with all the electrons."}, "notes": ["Sites are numbered by element in the order of the structure's list, and are given only where an element's atoms differ by 0.05 e or more.", "A Bader charge is not an oxidation state: in a salt it's usually smaller, and in an alloy it also counts how the atoms share the space.", "Our own script averages the atoms' charges, and gives any maximum of the density on a bond between two like atoms of a non-metal or metalloid to those atoms.", "Electrons between the atoms, as in an electride, count as an atom's unless the density has a maximum there.", "The values leave out spin–orbit coupling."], "structure": {"cell": {"a": 4.193, "b": 7.371, "c": 12.539}, "sites": [["Mg", "2a", 0, 0, 0], ["Pd", "4i", 0, 0, 0.3188], ["Au", "4h", 0, 0.21, 0.5], ["Au", "4j", 0.5, 0, 0.1553], ["Au", "8l", 0, 0.264, 0.1576]], "relaxed_in": "r²SCAN", "starting_structure": "a calculated one from the Alexandria database"}, "values": {"mean_charges_e": {"Mg": 1.66, "Pd": 0.06, "Au": -0.22}, "charges_of_unlike_sites_e": {"Au1": -0.21, "Au2": -0.27, "Au3": -0.21}, "mean_basin_volumes_Å3": {"Mg": 5.5, "Pd": 15.4, "Au": 19.7}}, "ground_state": {"method": "r²SCAN", "program": "our DFT code", "energy_above_hull_meV_per_atom": 74, "magnetic_order": "none"}, "run_times": {"this_property": ["Our DFT code, r²SCAN single point with Bader charges (11 atoms, 480 k-points): 27 s on 4 vCPUs (AMD EPYC)."]}}